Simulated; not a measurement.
{"formula": "K3Ag2CeBr9", "space_group": "P-3m1", "property": "effective masses", "method": {"name": "r²SCAN+rVV10 without spin–orbit coupling or phonons, as the bare bands' conductivity masses, averaged over each edge's carriers at 300 K", "program": "The DFT code and BoltzTraP2 26.3.1"}, "notes": ["A carrier's mass is the harmonic mean over directions.", "The distance to the next band is the least at one k-point, among the states within 0.1 eV of the edge.", "A density-of-states mass gives the effective density of states at 300 K, and can lie under the conductivity mass where a band isn't parabolic.", "Spin–orbit coupling splits a degenerate valence top, and can make the holes' density-of-states mass lighter.", "Values are capped at 50 mₑ. A heavier mass is only rough, and the interpolation's noise can make it far too light.", "The remaining notes are on the crystal's structure and ground state.", "r²SCAN leaves the 4f electron of trivalent Ce at the Fermi level, which can make an insulator a metal. A partly filled 4f shell has several states in r²SCAN, and a calculation can end in one that is up to 0.1 eV per atom above the lowest.", "r²SCAN+rVV10 puts Cu's and Ag's filled d levels too high, so such a compound's gap is typically 1 to 2 eV too narrow, and can close."], "caution": "Some of these results are doubtful; see the notes after them.", "structure": {"cell": {"a": 7.782, "c": 9.766}, "sites": [["K", "1a", 0, 0, 0], ["K", "2d", "1/3", "2/3", 0.2517], ["Ag", "2d", "1/3", "2/3", 0.8434], ["Ce", "1b", 0, 0, 0.5], ["Br", "3e", 0.5, 0, 0], ["Br", "6i", 0.1664, 0.8336, 0.6686]], "relaxed_in": "r²SCAN+rVV10", "starting_structure": "a calculated one from the Alexandria database"}, "values": {"electron_mass_mₑ": "over 50", "electron_masses_by_direction_mₑ": {"in the ab plane": "over 50", "along c": "over 50"}, "electron_density_of_states_mass_mₑ": 28, "effective_density_of_conduction_states_at_300_K_per_cm3": 3.7e+21, "conduction_bottom_at": "A", "distance_to_the_next_conduction_band_eV": 0.21, "hole_mass_mₑ": 2.9, "hole_masses_by_direction_mₑ": {"in the ab plane": 2.5, "along c": 4.7}, "hole_density_of_states_mass_mₑ": 5.5, "effective_density_of_valence_states_at_300_K_per_cm3": 3.3e+20, "valence_top_at": "Γ", "distance_to_the_next_valence_band_eV": 0.0}, "ground_state": {"method": "r²SCAN+rVV10", "program": "dft", "energy_above_hull_meV_per_atom": 75, "magnetic_order": "none"}, "notes_on_the_results": {"notes": ["The conduction band comes within 0.02 eV of its bottom at Γ too.", "Electrons, whose edge lies at A: 23000 mₑ in the ab plane and 86000 along c, with a harmonic mean of 31000. Their band comes within 0.02 eV of that edge at Γ, where the gap counts as direct. Their density-of-states mass, with all bands and valleys, is 27.9 mₑ. At the edge's own wavevector, the next band lies 0.23 eV higher. Among the states within 0.1 eV of the edge, that vertical distance falls to about 0.21 eV.", "Two bands meet at the valence top, to within 5 meV.", "HSE06 puts the conduction bottom at M, so the electrons' masses may differ from these.", "With spin–orbit coupling the conduction bottom is at M, so the electrons' masses may differ from these.", "The gap of these bands, 0.23 eV, is well under HSE06's with spin–orbit coupling, 0.85, so their edges may be other states than the real ones, or have other shapes.", "The conduction band may be cerium's 4f, which r²SCAN misplaces.", "The remaining notes are on the crystal's structure and ground state.", "Its Ce comes out tetravalent, with no moment, which is doubtful in a compound without N, O, F or Cl: in our tests Ce was trivalent in all 30 such compounds that had a gap and a measured structure, though most of their formulas ask for that. So the real crystal, if it exists, may have moments on Ce, and then a narrower gap or none, whatever the method's usual error."], "on_the_method": {"known_error": "We have no test on bands as narrow as its electrons', whose masses depend strongly on the functional, and whose real carriers often hop as small polarons."}}, "run_times": {"this_property": ["r²SCAN+rVV10 single point with band energies, 6 runs (15 atoms, 4×4×4 k-mesh): from 6 s (bands at 25 k-points) to 21 s (bands at 320 k-points) on 16 vCPUs, summing to 86 s.", "r²SCAN+rVV10 single point with band energies (15 atoms, 4×4×4 k-mesh, bands at 1 k-point): 8 s on 4 vCPUs (AMD EPYC).", "BoltzTraP2, band interpolation and Boltzmann transport (15 atoms, 9 bands, 191 irreducible k-points): 12 s on 4 vCPUs (AMD EPYC).", "Together these used 24 vCPU-minutes."]}}